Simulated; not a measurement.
{"formula": "CaFeO3", "space_group": "Pnma", "property": "magnetic ordering temperature, exchange couplings and magnons", "method": {"name": "r²SCAN linear response, with a classical Monte Carlo", "program": "The DFT code and UppASD 6.0.2"}, "notes": ["These values belong to the calculated collinear order, which may well not be the real one, and another order would have others.", "The spins are turned slightly, with all the electrons free to relax, and the energy is mapped on E = −Σ J e·e over pairs of unit vectors, so a positive J favours parallel spins.", "The response leaves out the U with which the crystal was relaxed.", "The model leaves out anisotropy, which can hold a collinear order against a small gain.", "The Curie–Weiss temperature is much rougher than an ordering temperature, and can have the wrong sign where couplings compete.", "A coupling's neighbours are the number of such pairs that an atom of its first site has, on average.", "An element's sites are numbered as they come in the structure.", "The remaining notes are on the crystal's structure and ground state.", "The measured crystal that matches it was made under high pressure, and may be only metastable at normal pressure.", "r²SCAN+U can choose the wrong magnetic order, or give one to a crystal that really has none."], "caution": "Some of these results are doubtful; see the notes after them.", "structure": {"cell": {"a": 5.364, "b": 7.522, "c": 5.313}, "sites": [["Ca", "4c", 0.0399, 0.25, 0.4923], ["Fe", "4a", 0, 0, 0], ["O", "4c", 0.4864, 0.25, 0.5695], ["O", "8d", 0.2127, 0.5364, 0.7127]], "relaxed_in": "r²SCAN+U (U = 2.5 eV on Fe)", "starting_structure": "a measured one from the Crystallography Open Database"}, "values": {"curie_temperature_K": null, "mean_field_temperature_K": 598, "curie_weiss_temperature_K": 592, "model_keeps_the_order": false, "magnon_bandwidth_meV": null, "mean_spins_with_what_they_induce_μB": {"Fe": 3.95}, "chief_couplings": [{"pair": "Fe–Fe", "distance_Å": 3.77, "neighbours": 6, "J_meV": 38.4}, {"pair": "Fe–Fe", "distance_Å": 5.31, "neighbours": 2, "J_meV": -3.1}, {"pair": "Fe–Fe", "distance_Å": 5.33, "neighbours": 8, "J_meV": -3.7}, {"pair": "Fe–Fe", "distance_Å": 5.36, "neighbours": 2, "J_meV": -3.9}, {"pair": "Fe–Fe", "distance_Å": 7.55, "neighbours": 4, "J_meV": -3.1}]}, "ground_state": {"method": "r²SCAN+U", "program": "dft", "energy_above_hull_meV_per_atom": 0, "magnetic_order": "ferromagnetic"}, "notes_on_the_results": {"notes": ["An oxide or a halide without a gap is often a false metal, whose couplings can be far from the real crystal's.", "In this calculation it is a metal. The moments on O1 (0.18 μB) and O2 (0.18 μB) count as induced, and not as spins. Induced moments are by Hirshfeld's partitioning.", "All of one atom's couplings add up to: Fe +153 meV. The model fades them out between 12 and 24 Å, and each sum is of the faded ones, though the chief couplings are given whole.", "Cooled in UppASD, the model ends in a spiral with a period of about 34 Å, 0.70 meV per spin below this order. That gain is 0.9% of the cooled state's energy. In that state the Fe–Fe pairs at 3.77 Å that are parallel in this order have a mean cosine of +0.92, and the Fe–Fe pairs at 11.33 Å that are parallel in this order have a mean cosine of +0.19.", "In a classical Monte Carlo (UppASD) the cooled state orders at 163 K, against 598 K in mean field. Since that state isn't the collinear order that was calculated, only the mean-field figure, which is nearly the same for both, is given as a value.", "The response is on a k-mesh of 500 points, with a smearing of 0.1 eV.", "A metal's distant couplings converge slowly. In our test on 142 metals of up to 16 atoms, by the force theorem, a k-mesh 1.5 times as fine, with the couplings faded out by 36 Å, changed the mean-field temperature by a median 1%. It changed those stiffnesses and magnon speeds that we would give as values by a median 3%, and one in ten by over 14%, and it reversed the order's stability against small turns in 9 of the metals.", "The remaining notes are on the crystal's structure and ground state.", "The crystal comes out as a metal with its U, which suits insulators: a U favours moments, and an order of charges or orbitals that would open a gap can be missed."]}, "run_times": {"this_property": ["r²SCAN single point (20 atoms, 72 k-points, spin-polarised, light settings): 21 s on 4 vCPUs (AMD EPYC).", "r²SCAN single point with exchange couplings (20 atoms, 500 k-points, spin-polarised): 4.8 min on 16 vCPUs (Intel Xeon).", "UppASD, classical Heisenberg Monte Carlo temperature scan with the model's ground state (4 spins and 2,088 couplings per cell, supercells of some thousands of spins): 35 min on 2 vCPUs (AMD EPYC).", "Together these used 2.5 vCPU-hours."]}}